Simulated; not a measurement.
{"formula": "SrYF5", "space_group": "C2/c", "property": "point defect", "of": {"defect": "interstitial H"}, "method": {"name": "HSE06 supercell at one k-point, with the atoms held where r²SCAN left them after a search in PBEsol, and corrected for its size", "program": "VASP 6.6.1, with our DFT code for the band gap and the permittivities, and pydefect 0.10.1 for the correction", "known_error": "Hydrogen's levels were 0.09 eV from measured ones on average in eight semiconductors, though in wide gaps it came out deep where a shallow state is also seen."}, "notes": ["Charges from +1 to −1 were calculated, in a supercell of 56 atoms whose images lie 9.8 Å apart. There, at one mean-value k-point, away from Γ, VASP relaxed eleven defect structures with PBEsol, and then, with r²SCAN, the best at each charge that the defect held. A relaxation stops, often at its first step in the second functional, once it is predicted to gain under 4 meV more in the first or 8 meV in the second, and that gain is counted. One that runs out of steps may have up to 50 meV left. The size correction (after Kumagai and Oba) uses a static permittivity of 8 to 32 by axis.", "Only its likeliest places were calculated, so a lower one may have been missed. Only the nearest neighbours are listed, so longer bonds may be left out.", "The remaining notes are on the crystal's structure and ground state.", "The gap of a halide in r²SCAN is typically 25 to 35% too narrow, by our tests."], "caution": "Some of these results are doubtful; see the notes after them.", "values": {"host_band_gap_eV": 9.48, "stable_charges": [1, -1], "transition_levels": [{"charges": "+1/-1", "above_valence_band_eV": 6.34, "below_conduction_band_eV": 3.14}]}, "structure": {"cell": {"a": 4.289, "b": 15.66, "c": 5.673, "beta": 93.2}, "sites": [["Sr", "4e", 0, 0.1766, 0.25], ["Y", "4e", 0, 0.4239, 0.25], ["F", "4e", 0, 0.8757, 0.25], ["F", "8f", 0.0081, 0.3106, 0.0007], ["F", "8f", 0.2354, 0.4617, 0.6028]], "relaxed_in": "r²SCAN", "starting_structure": "a calculated one, made by putting other elements into a structure from the Materials Project or the Crystallography Open Database and relaxing it with the learned potential PET-OMat"}, "ground_state": {"method": "r²SCAN", "program": "our DFT code", "energy_above_hull_meV_per_atom": 16, "magnetic_order": "none"}, "notes_on_the_results": {"notes": ["VASP then ran HSE06 on three of the defect's structures and on the perfect cell, with the atoms held. Those are the states that were stable in r²SCAN or might become so, and the hybrid hasn't tested any other charge. The valence-band top is the perfect cell's highest level, moved by r²SCAN's step from its k-point to the true top, and the gap of 9.5 eV is HSE06's by our DFT code.", "As the Fermi level rises through the gap, the defect's charge goes from +1 to −1. (+1/−1) lies 6.34 eV above the valence-band top and 3.14 eV below the conduction-band bottom. It takes more than one electron at once (negative U), and there the charge 0 lies 1.09 eV higher.", "Counting from the valence-band top, the study from r²SCAN's energies, in the same gap, has (+1/−1) at 6.20 eV.", "At a charge of +1, it has 2 F at 1.14 Å. At a charge of −1, it has 2 Y at 2.01 to 2.25 Å, 4 F at 2.26 to 2.45 Å and 1 Sr at 2.35 Å.", "HSE06 often makes so wide a gap too narrow, by a few tenths of an eV or, in the widest, by over 2 eV, so levels may lie further from one edge or both than is given, and one just inside the true gap may be missed."]}, "run_times": {"this_property": ["Our DFT code, r²SCAN single point (14 atoms, 48 k-points): 7 s on 4 vCPUs (AMD EPYC).", "Our DFT code, HSE06 single point with band energies (14 atoms, 36 k-points, bands at 3 k-points): 39 s on 16 vCPUs (AMD EPYC).", "Our DFT code, r²SCAN single point with band energies (14 atoms, 108 k-points, bands at 4 k-points): 11 s on 4 vCPUs (AMD EPYC).", "Our DFT code, r²SCAN DFPT Γ-point phonons, permittivity and Born charges with their ground state (14 atoms, 48 k-points, further k-points of its own for the field's response): 29 s on 16 vCPUs (AMD EPYC).", "pydefect, finite-size charge corrections, 13 runs: 2 to 3 s each on 4 vCPUs, summing to 28 s.", "Its runs, timed or not, include those on the perfect crystal, and the semilocal search for the defect's structures."]}}